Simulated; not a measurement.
{"formula": "CdZnTe2", "space_group": "I-42d", "property": "second-order optical susceptibility", "method": {"name": "r²SCAN perturbation theory to third order, for the electrons at low frequency with the ions held, on the structure from r²SCAN+rVV10", "program": "Our DFT code, with our own scripts for the figures over directions", "known_error": "In our tests on CdTe, ZnGeP₂, GaAs and ZnO, whose gaps in r²SCAN are under 1.5 eV, the largest entries were 1.2, 1.2, 1.35 and 3.2 times those measured with infrared light (ZnO's by Zu et al., arXiv:2304.14532), and a smaller entry was far rougher."}, "notes": ["The response has local fields but no excitons, and keeps r²SCAN's own gap, which is about 1.5 eV on its k-mesh, though a mesh can miss the band edges.", "d is half of χ⁽²⁾, in Voigt's notation with x, y and z along a, b and c. Symmetry, and Kleinman's at low frequency, gives the entries that aren't listed, and all change sign in the inverted crystal.", "A powder's d is Kurtz and Perry's root mean square over orientations, which ignores phase matching. The largest d is a size, without its sign.", "Miller's ratio is the powder's d over the cube of the mean linear susceptibility.", "A direction in square brackets is a lattice vector's.", "The values leave out spin–orbit coupling.", "The remaining notes are on the crystal's structure and ground state.", "Only estimates put some other structures of this formula higher, so one may still be lower. They rest partly on a stored DFT result in VASP's r²SCAN+rVV10, shifted by a fit to the scale of our DFT code's r²SCAN+rVV10, and partly on a structure that a learned potential relaxed, and DFT didn't.", "The gap in r²SCAN+rVV10 is typically 20 to 30% too narrow, by our tests.", "With spin–orbit coupling a gap in r²SCAN+rVV10 is usually too narrow, so it needn't be nearer the real one than the gap without."], "caution": "Some of these results are doubtful; see the notes after them.", "structure": {"cell": {"a": 6.321, "c": 12.481}, "sites": [["Cd", "4a", 0, 0, 0], ["Zn", "4b", 0, 0, 0.5], ["Te", "8d", 0.2745, 0.25, 0.125]], "relaxed_in": "r²SCAN+rVV10", "starting_structure": "a calculated one from the Materials Project"}, "values": {"powder_d_pm_per_V": 51.9, "largest_d_with_pump_and_harmonic_polarised_alike_pm_per_V": 71.0, "light_polarised_for_that_d": "along [221]", "d_pm_per_V": {"d14": 61.4}, "refractive_indices_for_light_polarised": {"across c": 2.783, "along c": 2.761}, "miller_ratio_pm_per_V": 0.172}, "ground_state": {"method": "r²SCAN+rVV10", "program": "our DFT code", "energy_above_hull_meV_per_atom": 4, "magnetic_order": "none"}, "notes_on_the_results": {"notes": ["The k-points, the basis and the real-space grids leave an error of up to about 24% of the largest entry of χ⁽²⁾. That is the program's own bound, whose part from the k-points was 2 to 25 times the true error in our tests."]}, "run_times": {"this_property": ["Our DFT code, r²SCAN DFPT Raman tensors and χ⁽²⁾ with their ground state, 2 runs (8 atoms): 11 min (4×4×4 k-mesh, 6×6×6 k-mesh for the field's response in a reduced basis) and 71 min (5×5×5 k-mesh, 640-point k-mesh for the field's response in a reduced basis) on 16 vCPUs."]}}